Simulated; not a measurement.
{"formula": "ZrPd6Au", "space_group": "P4/mmm", "property": "electric field gradients and quadrupole couplings", "method": {"name": "r²SCAN", "program": "our DFT code", "known_error": "These runs use's own PAW data, which differ from the ground state's."}, "notes": ["The gradients are for atoms at rest. Vzz is the tensor's principal value of largest size. A coupling is the size of eQVzz/h, for the isotope's tabulated quadrupole moment Q (Stone, IAEA, INDC(NDS)-0833, 2021). A site's number counts its element's sites in the structure's order.", "Spin–orbit coupling is left out, which can move the gradients at and beside Au. In our tests it moved some heavy elements' by next to nothing, and Bi's in Bi₂Se₃ by over half."], "caution": "Some of these results are doubtful; see the notes after them.", "values": {"sites": {"Zr": {"Vzz_1e21_V_per_m2": -4.01, "asymmetry": 0.0, "isotope": "91Zr", "quadrupole_coupling_size_MHz": 17.1, "highest_NQR_line_MHz": 5.12}, "Pd1": {"Vzz_1e21_V_per_m2": 11.9, "asymmetry": 0.19, "isotope": "105Pd", "quadrupole_coupling_size_MHz": 190, "highest_NQR_line_MHz": 56.5}, "Pd2": {"Vzz_1e21_V_per_m2": -4.53, "asymmetry": 0.2, "isotope": "105Pd", "quadrupole_coupling_size_MHz": 72.2, "highest_NQR_line_MHz": 21.5}, "Au": {"Vzz_1e21_V_per_m2": 1.62, "asymmetry": 0.0, "Vzz_axis": "along c", "isotope": "197Au", "quadrupole_coupling_size_MHz": 21.5, "highest_NQR_line_MHz": 10.7}}}, "structure": {"cell": {"a": 5.617, "c": 4.005}, "sites": [["Zr", "1a", 0, 0, 0], ["Pd", "2f", 0, 0.5, 0], ["Pd", "4k", 0.248, 0.248, 0.5], ["Au", "1c", 0.5, 0.5, 0]], "relaxed_in": "r²SCAN", "starting_structure": "a calculated one from the Alexandria database"}, "ground_state": {"method": "r²SCAN", "program": "our DFT code", "energy_above_hull_meV_per_atom": 1, "magnetic_order": "none"}, "notes_on_the_results": {"notes": ["By Löwdin's projections in our DFT code, Au's d orbitals hold 9.71 electrons, and dxy + dx²−y² − (dxz + dyz)/2 − dz² is −0.05, with z along the axis of Vzz. These counts move charge from anions to cations, so they compare only between sites with like neighbours, and to about 0.03 electron. A positive imbalance makes Vzz more positive, but uneven p orbitals, which aren't counted, often outweigh it.", "The gradient at Pd1 and Pd2 is what is left of large parts that cancel. In our repeats of gradients over 0.3 × 10²¹ V/m² that passed our other checks, our DFT code's and VASP's sizes differed by over a quarter at 3 of 36 sites of Pd.", "The gradient at Au is less sure than the known error says. Those of linear gold(I) were 11 to 38% too small, and those of square-planar gold(III) up to 1.9 mm/s off, most of all where the measured one is near zero.", "At Zr, Pd1 and Pd2, a coarser mesh of k-points may change the gradient by up to a quarter, or by 0.04 × 10²¹ V/m² where it is small."]}, "run_times": {"this_property": ["Our DFT code, r²SCAN single point with electric field gradients (8 atoms, 3,146 k-points): 2.4 min on 4 vCPUs (Intel Xeon).", "Our DFT code, r²SCAN single point with electric field gradients on a coarser k-mesh as a check (8 atoms, 1,408 k-points): 23 s on 4 vCPUs (Intel Xeon).", "Our DFT code, r²SCAN single point (8 atoms, 686 k-points): 28 s on 4 vCPUs (AMD EPYC).", "Together these used 13 vCPU-minutes."]}}